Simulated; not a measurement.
{"formula": "AgGa2AsSe2", "space_group": "I-4m2", "property": "point defect", "of": {"defect": "Se vacancy"}, "method": {"name": "HSE06 supercell at one k-point, with the atoms held where r²SCAN+rVV10 left them after a search in PBEsol, and corrected for its size", "program": "VASP 6.6.1, with our DFT code for the band gap and the permittivities, and pydefect 0.10.1 for the correction", "known_error": "Seven anion vacancies' levels were 0.5 eV from measured ones on average."}, "notes": ["Only the nearest neighbours are listed, so longer bonds may be left out.", "The remaining notes are on the crystal's structure and ground state.", "r²SCAN+rVV10 puts Cu's and Ag's filled d levels too high, so such a compound's gap is typically 0.6 to 1.1 eV too narrow, and can close."], "caution": "Some of these results are doubtful; see the notes after them.", "values": {"host_band_gap_eV": 0.92}, "structure": {"cell": {"a": 3.963, "c": 18.236}, "sites": [["Ag", "2a", 0, 0, 0], ["Ga", "4e", 0, 0, 0.3273], ["As", "2c", 0, 0.5, 0.25], ["Se", "4f", 0, 0.5, 0.5946]], "relaxed_in": "r²SCAN+rVV10", "starting_structure": "a calculated one, made by putting other elements into a structure from the Materials Project or the Crystallography Open Database and relaxing it with the learned potential PET-OMat"}, "ground_state": {"method": "r²SCAN+rVV10", "program": "our DFT code", "energy_above_hull_meV_per_atom": 24, "magnetic_order": "none"}, "notes_on_the_results": {"notes": ["Charges from +2 to −2 were calculated, in a supercell of 54 atoms whose images lie 11.9 Å apart. There, at one mean-value k-point, away from Γ, VASP relaxed 19 defect structures with PBEsol, and then, with r²SCAN+rVV10, the best at each charge that the defect held. A relaxation stops, often at its first step in the second functional, once it is predicted to gain under 4 meV more in the first or 8 meV in the second, and that gain is counted. One that runs out of steps may have up to 50 meV left. The size correction (after Kumagai and Oba) uses a static permittivity of 9.8 to 11.4 by axis, from our DFT code's perturbation theory with r²SCAN. That functional gives this crystal a direct gap of only 0.40 eV, so the permittivity is a rough one, from a coarse k-mesh that avoids the points of high symmetry.", "VASP then ran HSE06 on three of the defect's structures and on the perfect cell, with the atoms held. Those are the states that were stable in r²SCAN or might become so, and the hybrid hasn't tested any other charge. The valence-band top is the perfect cell's highest level, moved by r²SCAN's step from its k-point to the true top, and the gap of 0.9 eV is HSE06's by our DFT code.", "As the Fermi level rises through the gap, the defect's charge goes from 0 to −1. (0/−1) lies 0.78 eV above the valence-band top and 0.13 eV below the conduction-band bottom. No positive state was found to be stable in the gap.", "Counting from the valence-band top, the study from r²SCAN+rVV10's energies, in the same gap, has (0/−1) at 0.63 eV.", "At a charge of 0, one Ag atom nearby moves 2.0 Å towards the site, and then has 1 Se at 2.60 Å, 1 Ag at 2.64 Å and 2 Ga at 2.66 to 2.69 Å, while one other Ag atom moves 1.7 Å towards the site. At a charge of −1, with one unpaired electron and 40% of the atoms' spin on two Ga, one Ag atom nearby moves 1.7 Å towards the site, and then has 1 Se at 2.59 Å, 1 Ag at 2.62 Å and 2 Ga at 2.65 to 2.70 Å, while one other Ag atom moves 1.7 Å towards the site."]}, "run_times": {"this_property": ["Our DFT code, r²SCAN single point, 2 runs (6 atoms): 11 s (256 k-points) and 16 s (64 k-points) on 4 vCPUs.", "Our DFT code, r²SCAN single point with band energies, 4 runs (6 atoms): from 9 s (243 k-points, bands at 3 k-points) to 15 s (243 k-points, bands at 87 k-points) on 4 vCPUs, summing to 43 s.", "Our DFT code, HSE06 single point, 2 runs (6 atoms, 147 k-points): 32 to 40 s each on 16 vCPUs (AMD EPYC).", "Our DFT code, r²SCAN DFPT permittivity and Born charges with their ground state (6 atoms, 64 k-points): 4.3 min on 4 vCPUs (AMD EPYC).", "Our DFT code, r²SCAN DFPT Γ-point phonons with their ground state (6 atoms, 64 k-points): 12 min on 4 vCPUs (AMD EPYC).", "pydefect, finite-size charge corrections, 20 runs: 1 to 5 s each on 4 vCPUs (AMD EPYC), summing to 71 s.", "Its runs, timed or not, include those on the perfect crystal, and the semilocal search for the defect's structures."]}}